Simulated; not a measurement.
{"material": "amorphous ErLaO₃ on Si", "family": "amorphous insulators on silicon, germanium and other cubic channels", "design": {"channel": "Si", "host": "La", "guest": "Er", "share": 0.5, "nitrogen": 0}, "what": "one periodic stack of amorphous ErLaO₃ and Si(001), with two interfaces", "formula": "Er21La21O79Si88", "method": "A stack is periodic, with two abrupt interfaces on Si(001), and has no native oxide, interlayer, hydrogen or fixed charge. The insulator has just enough extra anions to take the electrons of the faces' cut bonds. The insulator was melted and quenched between the faces by the learned potential PET-MAD, with every mass set to 25 u, under restraints that keep the channel whole, its back bonds free of anions, the anions apart and the film unpolarised. Then r²SCAN relaxed it for up to about eight steps at one k-point, with the channel's inner planes held, and lined up the two sides by the potentials at their atoms. The insulator's edges are medians over 6 cells of the glass alone, which PET-MAD quenched and r²SCAN relaxed. They are from PBE0 with 1/ε∞ of exact exchange, in one snapshot of PET-MAD's zero-point and 300 K vibrations. The channel's edges are HSE06's at r²SCAN's lattice, with the valence edge raised as spin–orbit coupling raises r²SCAN's. The code is our DFT code, but for the channel's lattice and spin–orbit shift and the glass's ε∞, which are VASP's.", "check_against_measurements": {"summary": "This method failed its check, against internal photoemission from one group on 12 channels and photoemission from seven groups on silicon. Between channels, a change in the insulator's conduction edge over the channel's valence edge was 0.68 eV off (root mean square), where 0.5 was allowed and predicting no change gives 0.70. A change of insulator was 0.69 eV off for electrons, against 0.64, and 0.87 for holes, against 0.92. Without silica, both were about twice as far off as predicting no change. Against internal photoemission, the conduction edges of insulators other than silica lay 0.5 eV too low on silicon, on average, and 0.5 eV too high on germanium. Barriers for holes were 0.7 eV too high on average, and Al₂O₃'s and HfO₂'s on silicon 0.9 to 2.3 eV too high. Nine of the alloy channels weren't compared, SiGe among them. The channel's gap, which the barrier for electrons subtracts, is unchecked, as are the density, the permittivity and the bonds.", "properties": {}}, "known_limit": "Where our DFT code holds a lanthanide's 4f shell in the core, it uses pslibrary's PAW files with an added f projector. That projector was set by agreement with VASP, so a repeat in VASP isn't wholly independent.", "caveats": ["The potential feels no long-range field, and it sets where the ions near the interface end up, and so the interface's dipole. Melting eight pairs again in r²SCAN moved their mean barriers by up to 0.7 eV, and the standard errors leave that out.", "A stack has a gap if r²SCAN gives it over 0.3 eV at its one k-point. The others are averaged in, and the mean is unsound if they are the majority.", "The learned potential treated Er as Y. DFT has Er with its 4f shell in the core, so the edges leave out any 4f levels.", "By our own rule, a cell is partly crystallised if its cations' strongest Bragg peak is over half a perfect crystal's. Glassy ones have 0.15 to 0.4 of it, and some lie between.", "The hybrid's gaps of these glasses can miss those of real films by about 2 eV either way. Silica's is 9.9 eV against a measured 8.9 (Afanas'ev and Stesmans, 2000)."], "against_photoemission": "This very pair wasn't compared. In the check's AlLaO₃ on Si, the insulator's conduction edge over the channel's valence edge is within 0.1 eV of one group's measured value, and the barrier for holes is 0.36 eV above what follows from that group's gap of the insulator. In the check's LaLuO₃ on Si, the insulator's conduction edge over the channel's valence edge is 0.12 eV below one group's measured value, and the barrier for holes is 0.21 eV above what follows from that group's gap of the insulator. In the check's LaScO₃ on Si, the insulator's conduction edge over the channel's valence edge is 0.18 eV below one group's measured value, and the barrier for holes is within 0.1 eV of what follows from that group's gap of the insulator. This design may miss by another amount.", "this_stack": {"electron_barrier_ev": 1.608, "hole_barrier_ev": 2.548, "r2scan_gap_at_one_k_point_ev": 1.199}, "mean_of_all_stacks": {"electron_barrier_ev": 1.56, "hole_barrier_ev": 2.596, "percent_with_a_gap": 100.0}, "partly_crystallised": false, "strongest_bragg_peak_of_the_cations": 0.341, "mean_atom_of_the_channel_faces": {"bonds_to_insulator_anions": 2.0, "bonds_to_insulator_cations": 0.0, "bonds_along_the_face": 0.0, "share_with_under_four_bonds": 0.0}, "largest_force_left_ev_angstrom": 0.08, "quench_ps": 13.8, "structure_from_learned_potential": {"lattice_angstrom": [[10.88, 0.0, 0.0], [0.0, 10.88, 0.0], [0.0, 0.0, 32.397]], "sites_fractional": [["Si", 0.985, 0.9683, 0.4217], ["Si", 0.2745, 0.2516, 0.4243], ["Si", 0.9824, 0.4763, 0.421], ["Si", 0.2734, 0.7682, 0.4212], ["Si", 0.4743, 0.9805, 0.4168], ["Si", 0.7559, 0.2831, 0.4243], ["Si", 0.4847, 0.4724, 0.4166], ["Si", 0.7743, 0.7553, 0.419], ["Si", 0.1265, 0.3632, 0.3827], ["Si", 0.37, 0.1208, 0.3755], ["Si", 0.128, 0.871, 0.3778], ["Si", 0.3738, 0.6212, 0.3789], ["Si", 0.6268, 0.3723, 0.3746], ["Si", 0.8693, 0.1238, 0.3859], ["Si", 0.6262, 0.8698, 0.3803], ["Si", 0.8812, 0.6188, 0.3761], ["Si", 0.9974, 0.2438, 0.3393], ["Si", 0.2457, 0.998, 0.3347], ["Si", 0.0026, 0.7482, 0.3352], ["Si", 0.2446, 0.4961, 0.3378], ["Si", 0.4987, 0.246, 0.3349], ["Si", 0.749, 0.0015, 0.3387], ["Si", 0.5012, 0.7467, 0.3368], ["Si", 0.7503, 0.5009, 0.3345], ["Si", 0.125, 0.125, 0.2938], ["Si", 0.375, 0.375, 0.2938], ["Si", 0.125, 0.625, 0.2938], ["Si", 0.375, 0.875, 0.2938], ["Si", 0.625, 0.125, 0.2938], ["Si", 0.875, 0.375, 0.2938], ["Si", 0.625, 0.625, 0.2938], ["Si", 0.875, 0.875, 0.2938], ["Si", 0.0, 0.0, 0.2519], ["Si", 0.25, 0.25, 0.2519], ["Si", 0.0, 0.5, 0.2519], ["Si", 0.25, 0.75, 0.2519], ["Si", 0.5, 0.0, 0.2519], ["Si", 0.75, 0.25, 0.2519], ["Si", 0.5, 0.5, 0.2519], ["Si", 0.75, 0.75, 0.2519], ["Si", 0.125, 0.375, 0.2099], ["Si", 0.375, 0.125, 0.2099], ["Si", 0.125, 0.875, 0.2099], ["Si", 0.375, 0.625, 0.2099], ["Si", 0.625, 0.375, 0.2099], ["Si", 0.875, 0.125, 0.2099], ["Si", 0.625, 0.875, 0.2099], ["Si", 0.875, 0.625, 0.2099], ["Si", 0.0, 0.25, 0.1679], ["Si", 0.25, 0.0, 0.1679], ["Si", 0.0, 0.75, 0.1679], ["Si", 0.25, 0.5, 0.1679], ["Si", 0.5, 0.25, 0.1679], ["Si", 0.75, 0.0, 0.1679], ["Si", 0.5, 0.75, 0.1679], ["Si", 0.75, 0.5, 0.1679], ["Si", 0.125, 0.125, 0.1259], ["Si", 0.375, 0.375, 0.1259], ["Si", 0.125, 0.625, 0.1259], ["Si", 0.375, 0.875, 0.1259], ["Si", 0.625, 0.125, 0.1259], ["Si", 0.875, 0.375, 0.1259], ["Si", 0.625, 0.625, 0.1259], ["Si", 0.875, 0.875, 0.1259], ["Si", 0.0011, 0.0004, 0.0815], ["Si", 0.247, 0.2534, 0.0837], ["Si", 0.0014, 0.5022, 0.085], ["Si", 0.2476, 0.7538, 0.0829], ["Si", 0.5007, 0.9989, 0.0849], ["Si", 0.7501, 0.2527, 0.0835], ["Si", 0.4978, 0.5048, 0.0825], ["Si", 0.7506, 0.7509, 0.0826], ["Si", 0.1277, 0.3858, 0.0414], ["Si", 0.3721, 0.1229, 0.0445], ["Si", 0.1284, 0.8786, 0.0375], ["Si", 0.3744, 0.6337, 0.0396], ["Si", 0.6305, 0.3856, 0.0411], ["Si", 0.8797, 0.1335, 0.0404], ["Si", 0.6264, 0.8801, 0.0409], ["Si", 0.8868, 0.6308, 0.042], ["Si", 0.9862, 0.2814, 0.9995], ["Si", 0.2742, 0.9886, 0.9964], ["Si", 0.0225, 0.7346, 0.9952], ["Si", 0.2312, 0.5288, 0.9971], ["Si", 0.513, 0.2352, 0.0068], ["Si", 0.73, 0.0316, 0.0011], ["Si", 0.4808, 0.7796, 0.9978], ["Si", 0.7852, 0.4912, 0.0], ["O", 0.7692, 0.0445, 0.7245], ["Er", 0.2561, 0.2581, 0.9387], ["O", 0.4204, 0.7258, 0.5357], ["O", 0.1451, 0.6982, 0.637], ["O", 0.3865, 0.3597, 0.4315], ["O", 0.3996, 0.7914, 0.6225], ["La", 0.7724, 0.1723, 0.5632], ["O", 0.759, 0.994, 0.954], ["O", 0.4221, 0.2749, 0.7236], ["O", 0.461, 0.5308, 0.8769], ["O", 0.8454, 0.0803, 0.6243], ["O", 0.3795, 0.8852, 0.9847], ["La", 0.5534, 0.6891, 0.8254], ["Er", 0.6069, 0.1375, 0.9166], ["La", 0.5418, 0.3414, 0.8403], ["O", 0.8093, 0.6994, 0.7766], ["O", 0.6051, 0.9643, 0.8797], ["O", 0.1771, 0.3497, 0.8863], ["Er", 0.138, 0.0254, 0.5241], ["Er", 0.4933, 0.8615, 0.7342], ["O", 0.6626, 0.7774, 0.7064], ["Er", 0.758, 0.4805, 0.5955], ["O", 0.3253, 0.9739, 0.5486], ["La", 0.2225, 0.8097, 0.7843], ["O", 0.322, 0.4077, 0.8148], ["O", 0.7382, 0.5631, 0.9596], ["Er", 0.2462, 0.775, 0.5758], ["La", 0.7129, 0.5495, 0.7311], ["Er", 0.73, 0.51, 0.4944], ["O", 0.4455, 0.5151, 0.6207], ["La", 0.061, 0.4462, 0.772], ["O", 0.5336, 0.5223, 0.4609], ["Er", 0.8515, 0.8551, 0.7323], ["O", 0.0776, 0.8278, 0.538], ["O", 0.5185, 0.5182, 0.7003], ["O", 0.996, 0.2623, 0.6705], ["O", 0.9611, 0.7888, 0.9538], ["O", 0.7209, 0.6722, 0.8725], ["O", 0.1498, 0.9535, 0.6079], ["La", 0.7014, 0.9007, 0.647], ["O", 0.9094, 0.8692, 0.8628], ["O", 0.2154, 0.5654, 0.5506], ["O", 0.1256, 0.6347, 0.8142], ["O", 0.2214, 0.5031, 0.7168], ["Er", 0.0085, 0.7282, 0.4856], ["O", 0.6724, 0.3009, 0.7127], ["O", 0.1409, 0.2474, 0.7689], ["O", 0.7483, 0.6894, 0.4625], ["O", 0.4518, 0.2731, 0.9627], ["O", 0.2165, 0.9811, 0.8421], ["Er", 0.1186, 0.879, 0.6763], ["Er", 0.5815, 0.142, 0.7421], ["O", 0.009, 0.1522, 0.5526], ["Er", 0.0633, 0.1449, 0.6197], ["O", 0.911, 0.838, 0.6665], ["O", 0.8253, 0.3724, 0.5419], ["Er", 0.5269, 0.3473, 0.6645], ["La", 0.5335, 0.493, 0.9415], ["La", 0.9442, 0.7314, 0.598], ["O", 0.4125, 0.684, 0.7597], ["O", 0.6009, 0.1567, 0.8078], ["La", 0.7571, 0.0127, 0.8321], ["La", 0.9034, 0.6612, 0.8362], ["O", 0.8626, 0.389, 0.4355], ["Er", 0.5468, 0.6839, 0.5882], ["O", 0.6182, 0.8845, 0.5803], ["La", 0.3736, 0.0255, 0.6279], ["O", 0.048, 0.9831, 0.4661], ["Er", 0.3992, 0.4728, 0.7544], ["Er", 0.3318, 0.3873, 0.586], ["O", 0.9429, 0.4388, 0.8349], ["Er", 0.3553, 0.572, 0.5009], ["La", 0.7431, 0.785, 0.9297], ["O", 0.9242, 0.4873, 0.7197], ["O", 0.586, 0.4924, 0.7886], ["La", 0.0645, 0.4594, 0.6636], ["O", 0.6788, 0.2865, 0.4674], ["O", 0.0531, 0.2442, 0.9568], ["O", 0.629, 0.343, 0.9049], ["O", 0.2201, 0.7074, 0.4634], ["O", 0.6199, 0.1364, 0.9902], ["O", 0.3894, 0.3821, 0.5233], ["O", 0.5258, 0.0127, 0.6843], ["Er", 0.8141, 0.2019, 0.6788], ["O", 0.7054, 0.3094, 0.626], ["O", 0.5899, 0.893, 0.7942], ["La", 0.0746, 0.957, 0.8948], ["O", 0.5391, 0.7224, 0.9564], ["O", 0.7351, 0.6752, 0.6179], ["O", 0.0496, 0.8749, 0.743], ["O", 0.5197, 0.0539, 0.4573], ["O", 0.2907, 0.4677, 0.9557], ["O", 0.5773, 0.1326, 0.5376], ["La", 0.9235, 0.306, 0.8917], ["La", 0.0354, 0.4296, 0.5429], ["O", 0.953, 0.5183, 0.6065], ["O", 0.2632, 0.1894, 0.4693], ["O", 0.6284, 0.5431, 0.5478], ["O", 0.2952, 0.8363, 0.7071], ["O", 0.4054, 0.2369, 0.6238], ["O", 0.8764, 0.3783, 0.9837], ["O", 0.1429, 0.3349, 0.6019], ["O", 0.2003, 0.0775, 0.6727], ["O", 0.7734, 0.1605, 0.8793], ["O", 0.3752, 0.7858, 0.8403], ["Er", 0.2672, 0.1506, 0.7293], ["O", 0.38, 0.028, 0.7686], ["La", 0.3474, 0.6497, 0.675], ["La", 0.2556, 0.5404, 0.8666], ["La", 0.2132, 0.2006, 0.8343], ["O", 0.4125, 0.1719, 0.8766], ["O", 0.0312, 0.5295, 0.4646], ["O", 0.2303, 0.0531, 0.9538], ["La", 0.5115, 0.9281, 0.5203], ["Er", 0.4394, 0.9851, 0.837], ["O", 0.8887, 0.8513, 0.4329], ["Er", 0.4869, 0.2391, 0.4902], ["O", 0.9088, 0.6234, 0.5316], ["O", 0.0327, 0.1408, 0.8692], ["O", 0.1267, 0.6293, 0.9814], ["O", 0.3791, 0.8717, 0.4353]]}, "structure_after_r2scan": {"lattice_angstrom": [[10.88, 0.0, 0.0], [0.0, 10.88, 0.0], [0.0, 0.0, 32.397]], "sites_fractional": [["Si", 0.9846, 0.9715, 0.4252], ["Si", 0.2822, 0.2553, 0.4209], ["Si", 0.9828, 0.4675, 0.4221], ["Si", 0.2675, 0.7673, 0.4221], ["Si", 0.4741, 0.9753, 0.4177], ["Si", 0.7499, 0.2845, 0.4234], ["Si", 0.4841, 0.4825, 0.4162], ["Si", 0.7825, 0.751, 0.4197], ["Si", 0.1257, 0.3604, 0.3819], ["Si", 0.3768, 0.1192, 0.3747], ["Si", 0.1264, 0.8772, 0.3796], ["Si", 0.3699, 0.6256, 0.3782], ["Si", 0.6261, 0.3791, 0.3742], ["Si", 0.8661, 0.1219, 0.3871], ["Si", 0.6278, 0.8652, 0.3819], ["Si", 0.888, 0.6175, 0.3765], ["Si", 0.9948, 0.2416, 0.3391], ["Si", 0.2468, 0.9987, 0.3349], ["Si", 0.0055, 0.7511, 0.3357], ["Si", 0.244, 0.496, 0.3375], ["Si", 0.5013, 0.2483, 0.3345], ["Si", 0.7481, 0.9992, 0.3392], ["Si", 0.5012, 0.7472, 0.3368], ["Si", 0.7535, 0.5031, 0.3344], ["Si", 0.125, 0.125, 0.2938], ["Si", 0.375, 0.375, 0.2938], ["Si", 0.125, 0.625, 0.2938], ["Si", 0.375, 0.875, 0.2938], ["Si", 0.625, 0.125, 0.2938], ["Si", 0.875, 0.375, 0.2938], ["Si", 0.625, 0.625, 0.2938], ["Si", 0.875, 0.875, 0.2938], ["Si", 0.0, 0.0, 0.2519], ["Si", 0.25, 0.25, 0.2519], ["Si", 0.0, 0.5, 0.2519], ["Si", 0.25, 0.75, 0.2519], ["Si", 0.5, 0.0, 0.2519], ["Si", 0.75, 0.25, 0.2519], ["Si", 0.5, 0.5, 0.2519], ["Si", 0.75, 0.75, 0.2519], ["Si", 0.125, 0.375, 0.2099], ["Si", 0.375, 0.125, 0.2099], ["Si", 0.125, 0.875, 0.2099], ["Si", 0.375, 0.625, 0.2099], ["Si", 0.625, 0.375, 0.2099], ["Si", 0.875, 0.125, 0.2099], ["Si", 0.625, 0.875, 0.2099], ["Si", 0.875, 0.625, 0.2099], ["Si", 0.0, 0.25, 0.1679], ["Si", 0.25, 0.0, 0.1679], ["Si", 0.0, 0.75, 0.1679], ["Si", 0.25, 0.5, 0.1679], ["Si", 0.5, 0.25, 0.1679], ["Si", 0.75, 0.0, 0.1679], ["Si", 0.5, 0.75, 0.1679], ["Si", 0.75, 0.5, 0.1679], ["Si", 0.125, 0.125, 0.1259], ["Si", 0.375, 0.375, 0.1259], ["Si", 0.125, 0.625, 0.1259], ["Si", 0.375, 0.875, 0.1259], ["Si", 0.625, 0.125, 0.1259], ["Si", 0.875, 0.375, 0.1259], ["Si", 0.625, 0.625, 0.1259], ["Si", 0.875, 0.875, 0.1259], ["Si", 0.999, 0.0015, 0.0817], ["Si", 0.2466, 0.2532, 0.0837], ["Si", 0.9997, 0.5033, 0.0848], ["Si", 0.2463, 0.7548, 0.0832], ["Si", 0.5004, 0.9989, 0.0848], ["Si", 0.7476, 0.253, 0.0832], ["Si", 0.4967, 0.5047, 0.0825], ["Si", 0.749, 0.7521, 0.0826], ["Si", 0.1255, 0.3841, 0.0414], ["Si", 0.3703, 0.1219, 0.0445], ["Si", 0.1255, 0.8792, 0.0381], ["Si", 0.3725, 0.6343, 0.0402], ["Si", 0.6251, 0.3835, 0.0403], ["Si", 0.8736, 0.1306, 0.0398], ["Si", 0.6232, 0.8785, 0.0401], ["Si", 0.8827, 0.6315, 0.0419], ["Si", 0.9779, 0.2815, 0.0006], ["Si", 0.2717, 0.9881, 0.9969], ["Si", 0.0193, 0.7355, 0.9957], ["Si", 0.2285, 0.5313, 0.9981], ["Si", 0.5081, 0.2326, 0.0048], ["Si", 0.7239, 0.0297, 0.9991], ["Si", 0.4764, 0.7783, 0.997], ["Si", 0.7787, 0.4921, 0.0003], ["O", 0.7515, 0.027, 0.7203], ["Er", 0.2388, 0.2655, 0.9455], ["O", 0.3994, 0.7125, 0.5357], ["O", 0.1268, 0.6836, 0.6369], ["O", 0.3865, 0.3694, 0.4296], ["O", 0.3748, 0.774, 0.6214], ["La", 0.7457, 0.1628, 0.5649], ["O", 0.7524, 0.9923, 0.9517], ["O", 0.405, 0.2547, 0.7221], ["O", 0.4587, 0.5142, 0.8732], ["O", 0.8201, 0.0674, 0.6254], ["O", 0.3756, 0.8848, 0.9834], ["La", 0.5463, 0.6701, 0.8228], ["Er", 0.5963, 0.1223, 0.9137], ["La", 0.5453, 0.3189, 0.8384], ["O", 0.7917, 0.6893, 0.7755], ["O", 0.5977, 0.9448, 0.8782], ["O", 0.1885, 0.3358, 0.8885], ["Er", 0.0991, 0.9942, 0.5337], ["Er", 0.4777, 0.8445, 0.7337], ["O", 0.6452, 0.7636, 0.7061], ["Er", 0.7354, 0.4712, 0.5948], ["O", 0.29, 0.9536, 0.5513], ["La", 0.2094, 0.7957, 0.7824], ["O", 0.3072, 0.3944, 0.8115], ["O", 0.7329, 0.5607, 0.9591], ["Er", 0.2282, 0.7495, 0.5752], ["La", 0.6991, 0.5363, 0.7287], ["Er", 0.7173, 0.501, 0.495], ["O", 0.4325, 0.5005, 0.6185], ["La", 0.0561, 0.4244, 0.7731], ["O", 0.5277, 0.5331, 0.4612], ["Er", 0.8353, 0.8411, 0.7305], ["O", 0.0515, 0.7995, 0.5385], ["O", 0.504, 0.4985, 0.6983], ["O", 0.977, 0.2456, 0.6712], ["O", 0.9597, 0.7903, 0.9538], ["O", 0.7109, 0.6572, 0.8708], ["O", 0.1069, 0.939, 0.6069], ["La", 0.6834, 0.8874, 0.6468], ["O", 0.8967, 0.8528, 0.8654], ["O", 0.2026, 0.5491, 0.5507], ["O", 0.1149, 0.6218, 0.8128], ["O", 0.2109, 0.4835, 0.7165], ["Er", 0.9877, 0.6976, 0.486], ["O", 0.6518, 0.2803, 0.7105], ["O", 0.1342, 0.2238, 0.7698], ["O", 0.7706, 0.6748, 0.4628], ["O", 0.4424, 0.2694, 0.9613], ["O", 0.2122, 0.9682, 0.8459], ["Er", 0.1006, 0.8637, 0.6756], ["Er", 0.5661, 0.1232, 0.7384], ["O", 0.9839, 0.1441, 0.5565], ["Er", 0.0442, 0.1336, 0.6215], ["O", 0.895, 0.8202, 0.6668], ["O", 0.7999, 0.3602, 0.5428], ["Er", 0.5101, 0.3306, 0.6631], ["La", 0.5329, 0.4859, 0.9379], ["La", 0.9282, 0.7144, 0.5992], ["O", 0.4019, 0.6653, 0.7559], ["O", 0.5976, 0.1407, 0.8019], ["La", 0.7441, 0.9937, 0.8287], ["La", 0.8939, 0.6477, 0.8343], ["O", 0.8583, 0.3873, 0.4363], ["Er", 0.5271, 0.6746, 0.587], ["O", 0.5845, 0.8774, 0.5816], ["La", 0.3563, 0.0101, 0.6274], ["O", 0.0413, 0.9994, 0.4698], ["Er", 0.3896, 0.4517, 0.7525], ["Er", 0.3199, 0.3747, 0.5845], ["O", 0.9369, 0.426, 0.8376], ["Er", 0.3393, 0.5605, 0.5001], ["La", 0.7375, 0.7824, 0.9259], ["O", 0.9134, 0.47, 0.7221], ["O", 0.5744, 0.474, 0.7854], ["La", 0.0486, 0.4431, 0.6643], ["O", 0.6663, 0.2892, 0.4654], ["O", 0.0392, 0.2432, 0.9569], ["O", 0.6306, 0.3286, 0.9047], ["O", 0.2114, 0.7011, 0.4631], ["O", 0.6136, 0.1334, 0.9876], ["O", 0.3849, 0.3777, 0.5233], ["O", 0.5048, 0.993, 0.6835], ["Er", 0.7958, 0.1881, 0.678], ["O", 0.6873, 0.3015, 0.6263], ["O", 0.5745, 0.8787, 0.7917], ["La", 0.0625, 0.949, 0.8975], ["O", 0.5342, 0.7191, 0.9558], ["O", 0.7138, 0.6665, 0.6167], ["O", 0.0314, 0.8592, 0.7413], ["O", 0.5204, 0.0466, 0.4586], ["O", 0.2874, 0.4691, 0.9568], ["O", 0.5502, 0.1281, 0.5379], ["La", 0.9003, 0.2921, 0.892], ["La", 0.0152, 0.4079, 0.5451], ["O", 0.9284, 0.4999, 0.6086], ["O", 0.2811, 0.1927, 0.4657], ["O", 0.6158, 0.5416, 0.5472], ["O", 0.2762, 0.8222, 0.7067], ["O", 0.3909, 0.2227, 0.6221], ["O", 0.8707, 0.3795, 0.9848], ["O", 0.1311, 0.3202, 0.6028], ["O", 0.1839, 0.0592, 0.6719], ["O", 0.7529, 0.1489, 0.8737], ["O", 0.3652, 0.7676, 0.8371], ["Er", 0.2538, 0.1297, 0.7293], ["O", 0.3639, 0.0088, 0.7683], ["La", 0.332, 0.6336, 0.6753], ["La", 0.2523, 0.5275, 0.8638], ["La", 0.2088, 0.185, 0.8368], ["O", 0.4263, 0.1505, 0.8706], ["O", 0.0371, 0.5096, 0.4667], ["O", 0.2231, 0.0569, 0.9555], ["La", 0.4769, 0.9256, 0.5211], ["Er", 0.4308, 0.9644, 0.8359], ["O", 0.8934, 0.849, 0.4357], ["Er", 0.4769, 0.2359, 0.4881], ["O", 0.891, 0.5954, 0.5318], ["O", 0.0215, 0.1331, 0.8712], ["O", 0.1238, 0.6308, 0.9823], ["O", 0.3753, 0.8693, 0.4366]]}, "definitions": "The barrier for holes is the channel's valence edge less the insulator's, and that for electrons is the insulator's conduction edge less the channel's. By our own rule, the glass's valence edge passes over one filled level for every 20 anions, which in oxides usually puts it 0.2 to 0.7 eV under the highest, and with nitrogen can put it further. Its conduction edge passes over up to as many empty levels that are spread over fewer than ten atoms.", "run_times": ["r²SCAN and HSE06 on the channel's crystal in our DFT code (8 atoms): 26 s on 16 vCPUs (Intel Xeon).", "melt, quench and vibrations of the glass with PET-MAD, 6 runs (95 atoms): 1,149 to 1,726 s each on 4 vCPUs (AMD EPYC).", "r²SCAN relaxation of the glass in our DFT code, 6 runs (95 atoms): 202 to 546 s each on 16 vCPUs (AMD EPYC, Intel Xeon).", "levels of the glass in our DFT code, once with HSE06 and twice with dielectric-dependent PBE0, 6 runs (95 atoms): 272 to 396 s each on 16 vCPUs (AMD EPYC).", "melt and quench of the insulator on the channel with PET-MAD, 10 runs (209 atoms): 539 to 1,199 s each on 16 vCPUs (AMD EPYC, Intel Xeon).", "r²SCAN relaxation of the stack in our DFT code, 10 runs (209 atoms): 156 to 407 s each on 16 vCPUs (AMD EPYC, Intel Xeon)."]}